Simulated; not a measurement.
{"formula": "RbTbTe4", "space_group": "P4/nbm", "property": "band gap", "method": {"name": "HSE06, without phonons or spin–orbit coupling, but for the values that name the coupling", "program": "our DFT code", "known_error": "In our tests on six semiconductors with 4f electrons in the core, HSE06's gap was narrower than the measured one, mostly an edge of absorption, by 0.35 eV on average and by up to 0.6."}, "notes": ["HSE06's band edges were sought on its k-mesh, at points where the ground state's bands lie at or near their edges, and where its own levels pointed to a narrower gap. So a place that symmetry doesn't fix is usually taken from those bands, and is only rough.", "Real 4f levels can lie within the gap, and absorb light below it.", "Coordinates of k are in the reciprocal axes of the conventional cell.", "The remaining notes are on the crystal's structure and ground state.", "Tb is calculated as trivalent, with its 4f electrons held in the core, so their moment and levels are left out. Its PAW file is pslibrary's, regenerated with an added f projector that was set by agreement with VASP.", "The ground state's values with spin–orbit coupling are our DFT code's without it, plus the changes that VASP finds in r²SCAN, since our DFT code can't add it with our PAW files that hold 4f electrons in the core."], "values": {"band_gap_eV": 0.69, "gap_type": "indirect", "valence_top_at": "Γ", "conduction_bottom_at": "near k = (0.29, 0.29, 0)", "least_direct_gap_eV": 1.57, "least_direct_gap_at": "Γ", "band_gap_with_spin_orbit_eV": 0.64, "least_direct_gap_with_spin_orbit_eV": 1.51}, "structure": {"origin_choice": 2, "cell": {"a": 6.849, "c": 8.967}, "sites": [["Rb", "2a", 0.25, 0.25, 0], ["Tb", "2b", 0.25, 0.25, 0.5], ["Te", "8m", 0.1055, 0.8945, 0.2963]], "relaxed_in": "r²SCAN+rVV10", "starting_structure": "a calculated one, made by putting other elements into a structure from the Materials Project or the Crystallography Open Database and relaxing it with the learned potential PET-OMat"}, "ground_state": {"method": "r²SCAN+rVV10", "program": "our DFT code", "energy_above_hull_meV_per_atom": 0, "band_gap_eV": 0.35, "band_gap_with_spin_orbit_eV": 0.3, "magnetic_order_without_4f_moments": "none"}, "notes_on_the_results": {"notes": ["The gap with spin–orbit coupling is HSE06's, less the 0.05 eV that the coupling takes from the gap in VASP's r²SCAN on this structure. That is only an estimate. The least direct gap with it is estimated in the same way. The coupling can't be added in our DFT code, since our PAW files with 4f electrons in the core are only scalar-relativistic."]}, "run_times": {"this_property": ["Our DFT code, HSE06 single point with band energies (12 atoms, 32 k-points, bands at 1 k-point): 3.1 min on 16 vCPUs (Intel Xeon)."]}}